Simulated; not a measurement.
{"formula": "Rb2MnSnS4", "space_group": "I-4", "property": "Mössbauer parameters", "of": {"nucleus": "119Sn"}, "method": {"name": "r²SCAN+rVV10", "program": "dft", "known_error": "In our tests its isomer shifts missed 27 measured ones by 0.12 mm/s on average, and its splittings were typically a quarter off, and too large for tin(II)."}, "notes": ["The parameters are for atoms at rest. Velocities are for the γ ray of 23.87 keV. The splitting has the sign of eQVzz, for the excited level's tabulated quadrupole moment Q of −132 mb (Stone, IAEA, INDC(NDS)-0833, 2021).", "The hyperfine field rests on the calculated magnetic order, leaves out its orbital and dipolar parts, and isn't given as a value. At Sb in Pd₂MnSb it was 15% too large (Phys. Rev. C 13, OSTI 7362589).", "The isomer shift is against CaSnO₃ or SnO₂, from the density at the nucleus by a straight line that is fitted to the measured shifts of 27 sites. How well it ranks similar crystals hasn't been tested.", "Spin–orbit coupling is left out, which can move the gradients at and beside Sn. In our tests it moved some heavy elements' by next to nothing, and Bi's in Bi₂Se₃ by over half.", "The gradients are those of the magnetic state, whose order, uneven filling of the orbitals or slight distortion can give a site a gradient or an asymmetry that the structure's symmetry forbids.", "The remaining notes are on the crystal's structure and ground state.", "Without a U, the gap in r²SCAN+rVV10 of a compound with moments on an open d shell can be several times too narrow.", "r²SCAN+rVV10 can choose the wrong magnetic order, or give one to a crystal that really has none."], "structure": {"cell": {"a": 7.343, "c": 8.434}, "sites": [["Rb", "2a", 0, 0, 0], ["Rb", "2c", 0, 0.5, 0.25], ["Mn", "2b", 0, 0, 0.5], ["Sn", "2d", 0, 0.5, 0.75], ["S", "8g", 0.1534, 0.2602, 0.6086]], "relaxed_in": "r²SCAN+rVV10", "starting_structure": "a calculated one from the Alexandria database"}, "values": {"sites": {"Sn": {"isomer_shift_mm_per_s": 1.34, "quadrupole_splitting_mm_per_s": -0.5, "Vzz_1e21_V_per_m2": 6.08, "asymmetry": 0, "Vzz_axis": "along c", "contact_hyperfine_field_T": null}}}, "ground_state": {"method": "r²SCAN+rVV10", "program": "dft", "energy_above_hull_meV_per_atom": 21, "magnetic_order": "antiferromagnetic"}, "notes_on_the_results": {"notes": ["At Sn the calculation gives a contact hyperfine field of zero.", "By Löwdin's projections, Sn's valence shell holds 1.17 s and 2.01 p electrons, of which the p orbital along the axis of Vzz holds 0.67 electrons, and the two across it 0.67 each on average. These counts move charge from anions to cations, so they compare only between sites with like neighbours, and to about 0.03 electron. In our tests an imbalance of under 0.2 electron followed the gradient poorly. In a few test crystals an s electron was worth about +3.6 mm/s of shift, and a p electron −0.4."]}, "run_times": {"this_property": ["r²SCAN+rVV10 single point with electric field gradients (16 atoms, 96 k-points, spin-polarised): 51 s on 16 vCPUs (Intel Xeon).", "r²SCAN+rVV10 single point (16 atoms, 96 k-points, spin-polarised): 36 s on 16 vCPUs (Intel Xeon).", "Together these used 23 vCPU-minutes."]}}